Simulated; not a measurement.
{"formula": "Na3Tl3CaCl8", "space_group": "R-3m", "property": "band gap", "method": {"name": "HSE06, without phonons or spin–orbit coupling, but for the values that name the coupling", "program": "dft", "known_error": "In our tests on 150 semiconductors to which it gave 1 to 4 eV, HSE06 missed the measured gap by 0.3 eV on average, and was up to about 1 eV too narrow in ionic ones."}, "notes": ["The change that spin–orbit coupling makes to the gap is from HSE06 made self-consistent with it.", "In our tests on five halides of Tl or Pb, HSE06's gap with the coupling was 0.4 to 1.0 eV narrower than the measured one.", "Coordinates of k are in the reciprocal axes of the conventional cell."], "structure": {"cell": {"a": 8.09, "c": 22.17}, "sites": [["Na", "9d", 0.5, 0, 0.5], ["Tl", "9e", 0.5, 0, 0], ["Ca", "3b", 0, 0, 0.5], ["Cl", "6c", 0, 0, 0.2361], ["Cl", "18h", 0.1622, 0.8378, 0.5684]], "relaxed_in": "r²SCAN+rVV10", "starting_structure": "a calculated one from the Alexandria database"}, "values": {"band_gap_eV": 3.83, "gap_type": "indirect", "valence_top_at": "zone-boundary point k = (0, 0, 1.5)", "conduction_bottom_at": "Γ", "least_direct_gap_eV": 4.29, "least_direct_gap_at": "zone-boundary point k = (0, 0, 1.5)", "band_gap_with_spin_orbit_eV": 3.68, "least_direct_gap_with_spin_orbit_eV": 4.1}, "ground_state": {"method": "r²SCAN+rVV10", "program": "dft", "energy_above_hull_meV_per_atom": 36, "band_gap_eV": 3.26, "band_gap_with_spin_orbit_eV": 3.09, "magnetic_order": "none"}, "run_times": {"this_property": ["HSE06 single point with band energies (15 atoms, 16 k-points, bands at 2 k-points): 22 s on 16 vCPUs (Intel Xeon).", "HSE06 single point (15 atoms, 2×2×2 k-mesh): 8 s on 16 vCPUs (Intel Xeon).", "HSE06+SOC single point (15 atoms, 2×2×2 k-mesh): 31 s on 16 vCPUs (Intel Xeon).", "Together these used 16 vCPU-minutes."]}}